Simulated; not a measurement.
{"material": "amorphous La₀.₉Y₀.₁O₁.₅ on 4H-SiC", "family": "amorphous insulators on GaN and silicon carbide", "design": {"channel": "4H-SiC", "host": "La", "guest": "Y", "share": 0.1, "nitrogen": 0}, "what": "one cell of amorphous La₀.₉Y₀.₁O₁.₅", "formula": "La34Y4O57", "method": "Quenched from the melt with the learned potential PET-MAD, which also gave the vibrations, and relaxed with its cell in r²SCAN (our DFT code). The gap with vibrations is from one snapshot, so its difference from the gap at rest is noisy. A gap is at Γ. It passes over one filled level for every 20 anions, and up to as many empty ones that are spread over fewer than ten atoms. The optical permittivity is from r²SCAN in VASP.", "check_against_measurements": {"summary": "Barriers for holes were compared with 18 photoemission values from three groups, mostly of simple oxides on GaN. A change of insulator within one group's values was 0.63 eV off, against 1.03 eV for predicting no change, but among the metal oxides alone it was hardly better than predicting no change. Barriers for electrons failed the same check (1.6 eV off, no better than no change), and oxynitrides, the interface's own dipole and the other properties are unchecked.", "properties": {"barrier for holes": {"bar": "missed, with an error in a change of 0.63 eV, where 0.5 was allowed and predicting no change gives 1.03", "least_change_taken_as_resolved": "0.65 eV"}}, "failed": {"barrier for electrons": "an error in a change of 1.63 eV, against a bar of 0.50 and 1.60 for predicting no change"}}, "known_limit": "Against 12 measured cases on GaN and SiC, ten of this method's conduction edges were within about 0.8 eV, as often high as low. MgO's was about 3 eV too low, and that of an oxide of Al and Ti 1.5 eV too high. So a change in the barrier for electrons between insulators was no better than predicting none.", "caveats": ["By our own rule, a cell is partly crystallised if its cations' strongest Bragg peak is over half a perfect crystal's. Glassy ones have 0.15 to 0.4 of it, and some lie between.", "The hybrid's gaps of these glasses can miss those of real films by about 2 eV either way. Silica's is 9.9 eV against a measured 8.9 (Afanas'ev and Stesmans, 2000), and MgO's barriers on GaN are 2.3 eV for holes and 0.1 for electrons, against a measured 1.2 and 2.8 (Supardan and colleagues, 2019)."], "quench_ps": 13.8, "partly_crystallised": false, "density_g_cm3": 5.668, "optical_permittivity_zz": 3.952, "gap_ev": {"r2scan": 3.353, "hse06": 4.317, "dielectric_dependent_pbe0": 5.08, "dielectric_dependent_pbe0_with_vibrations": 5.128}, "cations": {"La": {"anions_around": 5.941, "median_bond_angstrom": 2.436}, "Y": {"anions_around": 5.75, "median_bond_angstrom": 2.29}}, "largest_force_left_ev_angstrom": 0.013, "structure_from_learned_potential": {"lattice_angstrom": [[12.01, 0.0, 0.0], [0.0, 12.01, 0.0], [0.0, 0.0, 12.01]], "sites_fractional": [["O", 0.6657, 0.3989, 0.2797], ["La", 0.9419, 0.2322, 0.002], ["O", 0.5278, 0.1797, 0.2691], ["O", 0.7214, 0.7392, 0.6054], ["La", 0.9097, 0.3298, 0.7117], ["O", 0.7796, 0.2718, 0.8459], ["O", 0.7951, 0.8776, 0.052], ["O", 0.8756, 0.6371, 0.1159], ["O", 0.0191, 0.1011, 0.1566], ["O", 0.3965, 0.2617, 0.4711], ["O", 0.8968, 0.3873, 0.3725], ["O", 0.5461, 0.1125, 0.0264], ["O", 0.5713, 0.9339, 0.8271], ["La", 0.7142, 0.3849, 0.4737], ["La", 0.8314, 0.4777, 0.213], ["La", 0.0165, 0.2434, 0.2995], ["O", 0.3469, 0.6069, 0.1363], ["La", 0.3603, 0.4507, 0.4641], ["O", 0.312, 0.8544, 0.9606], ["O", 0.732, 0.9508, 0.4976], ["La", 0.4899, 0.9867, 0.164], ["La", 0.569, 0.6671, 0.492], ["La", 0.656, 0.424, 0.9148], ["Y", 0.8649, 0.0686, 0.5554], ["O", 0.213, 0.8442, 0.4482], ["Y", 0.844, 0.0034, 0.1843], ["O", 0.5251, 0.0515, 0.6024], ["O", 0.7923, 0.1195, 0.0429], ["O", 0.3212, 0.105, 0.1291], ["O", 0.3558, 0.3962, 0.2622], ["La", 0.6567, 0.2338, 0.1474], ["La", 0.0972, 0.7948, 0.5984], ["O", 0.1678, 0.1347, 0.3882], ["La", 0.6097, 0.0811, 0.4174], ["O", 0.5266, 0.2544, 0.8333], ["O", 0.2555, 0.3794, 0.9839], ["La", 0.9524, 0.5194, 0.961], ["La", 0.4266, 0.6897, 0.9874], ["O", 0.2689, 0.0939, 0.8922], ["O", 0.7993, 0.532, 0.8428], ["O", 0.9614, 0.6781, 0.5254], ["O", 0.6747, 0.9982, 0.2461], ["La", 0.1679, 0.0022, 0.053], ["La", 0.1966, 0.4761, 0.1483], ["O", 0.5077, 0.7978, 0.1374], ["O", 0.5978, 0.5921, 0.0411], ["La", 0.8622, 0.6418, 0.7], ["La", 0.3883, 0.2372, 0.9849], ["La", 0.1779, 0.2543, 0.5523], ["O", 0.3018, 0.6156, 0.8529], ["O", 0.1556, 0.374, 0.3963], ["La", 0.3605, 0.9534, 0.5311], ["O", 0.9829, 0.9222, 0.5194], ["La", 0.3852, 0.9556, 0.8206], ["La", 0.1294, 0.0665, 0.756], ["O", 0.132, 0.6294, 0.2781], ["La", 0.0797, 0.9668, 0.3502], ["O", 0.5339, 0.3572, 0.0628], ["La", 0.0194, 0.4999, 0.4694], ["La", 0.2017, 0.4526, 0.8042], ["O", 0.0191, 0.0698, 0.9092], ["O", 0.105, 0.6154, 0.0331], ["La", 0.2922, 0.7384, 0.2869], ["O", 0.2211, 0.8915, 0.7207], ["La", 0.1506, 0.7389, 0.8779], ["Y", 0.0293, 0.7409, 0.1535], ["La", 0.507, 0.4981, 0.2015], ["La", 0.8305, 0.7965, 0.4321], ["La", 0.4556, 0.2338, 0.6537], ["O", 0.7332, 0.2073, 0.5329], ["O", 0.0446, 0.8494, 0.0016], ["O", 0.005, 0.3774, 0.1431], ["O", 0.9058, 0.0954, 0.3638], ["La", 0.6971, 0.7426, 0.1393], ["O", 0.0472, 0.5878, 0.7986], ["O", 0.4286, 0.993, 0.3597], ["La", 0.8919, 0.9198, 0.8918], ["O", 0.3109, 0.3725, 0.6557], ["O", 0.0758, 0.4048, 0.6238], ["O", 0.2938, 0.1144, 0.6506], ["O", 0.7886, 0.0078, 0.7313], ["La", 0.3386, 0.2012, 0.2981], ["O", 0.0076, 0.1683, 0.6336], ["O", 0.4198, 0.615, 0.3769], ["O", 0.98, 0.8082, 0.7618], ["O", 0.7858, 0.3817, 0.0539], ["Y", 0.6404, 0.9056, 0.6567], ["O", 0.9258, 0.8538, 0.2681], ["O", 0.0206, 0.3542, 0.8671], ["La", 0.6685, 0.1111, 0.8711], ["O", 0.7037, 0.6709, 0.3348], ["O", 0.4857, 0.8163, 0.5836], ["O", 0.5458, 0.4737, 0.534], ["O", 0.8452, 0.4726, 0.5905], ["O", 0.1695, 0.8671, 0.2033]]}, "structure_after_r2scan": {"lattice_angstrom": [[11.641, 0.1, 0.082], [0.1, 12.226, -0.506], [0.082, -0.506, 12.353]], "sites_fractional": [["O", 0.6685, 0.4071, 0.2782], ["La", 0.933, 0.2448, 0.9854], ["O", 0.5338, 0.1682, 0.2619], ["O", 0.7307, 0.7524, 0.5871], ["La", 0.8925, 0.3465, 0.7101], ["O", 0.7817, 0.2659, 0.854], ["O", 0.7842, 0.8662, 0.0464], ["O", 0.8695, 0.6394, 0.1186], ["O", 0.018, 0.0635, 0.1865], ["O", 0.4667, 0.2836, 0.4757], ["O", 0.9064, 0.4001, 0.3694], ["O", 0.5394, 0.097, 0.0324], ["O", 0.5815, 0.9358, 0.8128], ["La", 0.7191, 0.3788, 0.4661], ["La", 0.8351, 0.49, 0.2183], ["La", 0.9903, 0.2317, 0.2878], ["O", 0.3374, 0.5874, 0.1401], ["La", 0.3848, 0.4548, 0.5067], ["O", 0.307, 0.8449, 0.9664], ["O", 0.7478, 0.9643, 0.4976], ["La", 0.4759, 0.983, 0.1712], ["La", 0.5781, 0.6733, 0.4742], ["La", 0.6474, 0.415, 0.921], ["Y", 0.868, 0.0739, 0.5955], ["O", 0.2194, 0.8429, 0.4447], ["Y", 0.834, 0.9947, 0.1774], ["O", 0.538, 0.057, 0.5919], ["O", 0.7984, 0.108, 0.034], ["O", 0.3067, 0.1029, 0.1522], ["O", 0.3412, 0.3536, 0.1949], ["La", 0.6681, 0.2303, 0.1554], ["La", 0.0939, 0.8184, 0.5969], ["O", 0.1436, 0.1506, 0.3877], ["La", 0.625, 0.0829, 0.4062], ["O", 0.5241, 0.25, 0.8417], ["O", 0.2547, 0.3727, 0.9638], ["La", 0.927, 0.5366, 0.9491], ["La", 0.4084, 0.6748, 0.0019], ["O", 0.2877, 0.0802, 0.9029], ["O", 0.7848, 0.5174, 0.8178], ["O", 0.9742, 0.6824, 0.5261], ["O", 0.6664, 0.9465, 0.2517], ["La", 0.1683, 0.9916, 0.0564], ["La", 0.1824, 0.4636, 0.1291], ["O", 0.4788, 0.7892, 0.1529], ["O", 0.5831, 0.5828, 0.0478], ["La", 0.8543, 0.6446, 0.6898], ["La", 0.3843, 0.2331, 0.0122], ["La", 0.1705, 0.2545, 0.5584], ["O", 0.2976, 0.6156, 0.8423], ["O", 0.2085, 0.3871, 0.4296], ["La", 0.3667, 0.9599, 0.5301], ["O", 0.9905, 0.943, 0.5117], ["La", 0.3914, 0.9275, 0.8321], ["La", 0.1463, 0.0838, 0.7739], ["O", 0.1151, 0.6238, 0.2607], ["La", 0.0986, 0.9641, 0.3419], ["O", 0.5474, 0.345, 0.0631], ["La", 0.0318, 0.4988, 0.4777], ["La", 0.1949, 0.4525, 0.8085], ["O", 0.0297, 0.0669, 0.9228], ["O", 0.1027, 0.6107, 0.0156], ["La", 0.2885, 0.7184, 0.2894], ["O", 0.2241, 0.9055, 0.7215], ["La", 0.1385, 0.7359, 0.8679], ["Y", 0.0298, 0.7386, 0.1464], ["La", 0.4959, 0.4828, 0.1989], ["La", 0.8426, 0.8041, 0.4263], ["La", 0.4632, 0.2281, 0.6627], ["O", 0.772, 0.2265, 0.5607], ["O", 0.0362, 0.8447, 0.0024], ["O", 0.0088, 0.3491, 0.1498], ["O", 0.8004, 0.1567, 0.2891], ["La", 0.6845, 0.7489, 0.1502], ["O", 0.0277, 0.5919, 0.7921], ["O", 0.4212, 0.0155, 0.3664], ["La", 0.8876, 0.9271, 0.9006], ["O", 0.318, 0.3686, 0.6626], ["O", 0.0688, 0.4039, 0.6297], ["O", 0.2935, 0.1239, 0.64], ["O", 0.7934, 0.0126, 0.7376], ["La", 0.3406, 0.2133, 0.314], ["O", 0.0147, 0.1742, 0.6603], ["O", 0.4188, 0.5945, 0.3753], ["O", 0.9746, 0.8126, 0.759], ["O", 0.7976, 0.3999, 0.0494], ["Y", 0.6457, 0.9136, 0.6447], ["O", 0.9301, 0.8627, 0.2679], ["O", 0.0115, 0.368, 0.8709], ["La", 0.6598, 0.11, 0.8792], ["O", 0.7176, 0.6753, 0.3265], ["O", 0.4904, 0.8243, 0.5767], ["O", 0.5766, 0.5049, 0.5378], ["O", 0.8484, 0.4803, 0.5797], ["O", 0.1812, 0.8527, 0.1996]]}, "run_times": ["r²SCAN and HSE06 on the channel's crystal in our DFT code (8 atoms): 8 s on 16 vCPUs (Intel Xeon).", "melt, quench and vibrations of the glass with PET-MAD, 6 runs (95 atoms): 1,788 to 1,852 s each on 4 vCPUs (AMD EPYC).", "r²SCAN relaxation of the glass in our DFT code, 6 runs (95 atoms): 297 to 774 s each on 16 vCPUs (AMD EPYC, Intel Xeon).", "levels of the glass in our DFT code, once with HSE06 and twice with dielectric-dependent PBE0, 6 runs (95 atoms): 332 to 578 s each on 16 vCPUs (AMD EPYC, Intel Xeon).", "melt and quench of the insulator on the channel with PET-MAD, 10 runs (265 atoms): 1,187 to 1,265 s each on 16 vCPUs (AMD EPYC).", "r²SCAN relaxation of the stack in our DFT code, 10 runs (361 atoms): 265 to 736 s each on 16 vCPUs (AMD EPYC, Intel Xeon)."]}